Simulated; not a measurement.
{"formula": "LiN3·H2O", "space_group": "P6_3/mcm", "property": "Seebeck coefficient against doping and temperature", "of": {"carriers": "holes"}, "method": {"name": "Boltzmann equation at a constant relaxation time, on HSE06's bands with spin–orbit coupling, as our own script fitted them to its levels and r²SCAN's", "program": "The DFT code and BoltzTraP2 26.3.1", "known_error": "In our only tests with gaps over 1 eV in r²SCAN, on three oxides and TiCoSb, whose gaps reach 2.2 eV, it fell short of all 14 measured coefficients, typically by a third."}, "notes": ["BoltzTraP2 interpolated the bands from 32 k-points that symmetry leaves distinct, and misses further points near the edges by about 3 meV.", "Each mass is that of one parabolic band with as many holes and the same conductivity or Seebeck coefficient.", "The values without an axis are for grains of all orientations side by side.", "While one sign of carrier conducts, the coefficient depends on how the relaxation time changes with energy, and not on its length. The second set of values has scattering in proportion to the density of states, which in doped crystals missed measurements by more, nearly always falling short, and sometimes had the wrong sign.", "The highest power factor is sought among the dopings of 10¹⁷ to 10²¹ per cm³ that give the coefficient the carriers' own sign, and leave the Fermi level within 0.5 eV of the gap.", "Doping only moves the Fermi level in the static crystal's bands, which is crude at 10²¹ per cm³. Phonon drag and polarons are left out, and whether the crystal can be so doped or so heated isn't calculated.", "The remaining notes are on the crystal's structure and ground state.", "r²SCAN makes azides too stable beside N₂. So an azide can seem stable though the real one would release energy by giving off N₂.", "The gap in r²SCAN is typically 20 to 30% too narrow, by our tests."], "values": {"net_doping_per_cm3": [1e+18, 1e+19, 1e+20, 1e+21], "seebeck_coefficient_microvolt_per_K": {"300 K": [591, 394, 202, 49], "600 K": [678, 480, 284, 113], "900 K": [736, 538, 342, 160]}, "seebeck_coefficient_with_scattering_by_density_of_states_microvolt_per_K": {"300 K": [539, 342, 156, -5], "600 K": [621, 423, 227, 49], "900 K": [674, 476, 278, 92]}, "seebeck_coefficient_by_axis_microvolt_per_K": {"a": {"300 K": [595, 398, 206, 40], "600 K": [686, 488, 293, 131], "900 K": [756, 558, 362, 186]}, "c": {"300 K": [588, 391, 199, 55], "600 K": [672, 474, 278, 99], "900 K": [721, 523, 325, 137]}}, "conductivity_over_relaxation_time_1e18_per_ohm_m_s": {"300 K": [0.014, 0.14, 1.3, 8.8], "600 K": [0.01, 0.1, 0.98, 7.1], "900 K": [0.0073, 0.073, 0.71, 5.8]}, "conductivity_over_relaxation_time_by_axis_1e18_per_ohm_m_s": {"a": {"300 K": [0.0083, 0.083, 0.81, 5.3], "600 K": [0.0063, 0.063, 0.61, 4.5], "900 K": [0.0048, 0.048, 0.47, 4.1]}, "c": {"300 K": [0.025, 0.25, 2.4, 16], "600 K": [0.018, 0.18, 1.7, 12], "900 K": [0.012, 0.12, 1.2, 9.2]}}, "fermi_level_below_the_valence_band_top_eV": {"300 K": [-0.12, -0.05, 0.01, 0.13], "600 K": [-0.29, -0.17, -0.05, 0.11], "900 K": [-0.5, -0.32, -0.14, 0.06]}, "conductivity_mass_in_electron_masses": {"300 K": [2.0, 2.0, 2.1, 3.2], "600 K": [2.8, 2.8, 2.9, 4.0], "900 K": [3.9, 3.9, 4.0, 4.9]}, "seebeck_mass_in_electron_masses": {"300 K": [2.1, 2.1, 2.1, 1.6], "600 K": [2.1, 2.1, 2.1, 2.1], "900 K": [2.2, 2.2, 2.2, 2.2]}, "highest_power_factor_over_relaxation_time_1e10_W_per_m_K2_s": {"300 K": 5.8, "600 K": 11, "900 K": 15}, "doping_at_that_power_factor_per_cm3": {"300 K": 2e+20, "600 K": 4e+20, "900 K": 8e+20}, "seebeck_coefficient_at_that_power_factor_microvolt_per_K": {"300 K": 161, "600 K": 174, "900 K": 173}, "gap_of_these_bands_eV": 5.01}, "structure": {"cell": {"a": 9.173, "c": 5.496}, "sites": [["Li", "2b", 0, 0, 0], ["Li", "4d", "1/3", "2/3", 0], ["O", "6g", 0.1782, 0, 0.25], ["N", "6g", 0.5952, 0, 0.25], ["N", "12j", 0.1475, 0.671, 0.25], ["H", "12j", 0.0987, 0.2908, 0.25]], "relaxed_in": "r²SCAN", "starting_structure": "a measured one from the Crystallography Open Database"}, "ground_state": {"method": "r²SCAN", "program": "dft", "energy_above_hull_meV_per_atom": 230, "magnetic_order": "none"}, "notes_on_the_results": {"notes": ["The bands are r²SCAN's, corrected by a fit to HSE06's own levels at 34 k-points. Near the edges the fit misses a point that is left out of it by about 1 meV, on average.", "The bands have a gap of 5.01 eV, against a gap of 4.14 eV in r²SCAN with spin–orbit coupling.", "Within 0.3 eV of their top, the valence bands have maxima at Γ (one valley), at a point near k = (0.33, 0.33, 0.25) (4 valleys, 0.15 eV lower), at M (3 valleys, 0.23 eV lower) and at K (2 valleys, 0.29 eV lower). Here k is in the reciprocal axes of the conventional cell. Valleys with a barrier of under 15 meV between them count as one."]}, "run_times": {"this_property": ["r²SCAN+SOC single point with band energies, 3 runs (42 atoms, 45 k-points): from 14 s (bands at 4 k-points) to 45 s (bands at 40 k-points) on 16 vCPUs (Intel Xeon), summing to 91 s.", "Gaussian-process model of a hybrid's correction to the bands, 3 runs: 1 s each on 4 vCPUs (Intel Xeon), summing to 3 s.", "HSE06+SOC single point with band energies, 3 runs (42 atoms, 12 k-points, light settings): from 2.3 min (bands at 9 k-points) to 3.2 min (bands at 12 k-points) on 32 vCPUs (Intel Xeon), summing to 8.4 min.", "BoltzTraP2, band interpolation and Boltzmann transport (42 atoms, 19 bands, 32 irreducible k-points): 4 s on 4 vCPUs (Intel Xeon).", "BoltzTraP2, band interpolation and search for valleys (42 atoms, 19 bands, 32 irreducible k-points): 2 s on 4 vCPUs (Intel Xeon).", "Together these used 4.9 vCPU-hours."]}}